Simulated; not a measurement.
{"formula": "CsNaTiO3", "space_group": "Cmcm", "property": "point defect", "of": {"defect": "Al on Ti's site"}, "method": {"name": "HSE06 supercell at one k-point, with the atoms held where r²SCAN left them after a search in PBEsol, and corrected for its size", "program": "VASP 6.6.1, with our DFT code for the band gap and the permittivities, and pydefect 0.10.1 for the correction"}, "notes": ["Charges from +1 to −1 were calculated, in a supercell of 72 atoms whose images lie 11.2 Å apart. There, at one mean-value k-point, away from Γ, VASP relaxed ten defect structures with PBEsol, and then, with r²SCAN, the best at each charge that the defect held. A relaxation stops, often at its first step in the second functional, once it is predicted to gain under 4 meV more in the first or 8 meV in the second, and that gain is counted. One that runs out of steps may have up to 50 meV left. The size correction (after Kumagai and Oba) uses a static permittivity of 7.4 to 16.1 by axis.", "This Al has no valence electron left to give once the defect's charge is −1, so at +1 the further holes are on the host's atoms. Only the nearest neighbours are listed, so longer bonds may be left out.", "The remaining notes are on the crystal's structure and ground state.", "In a wide-gap oxide of Ti, V, Nb, Ta, Mo or W, the gap in r²SCAN is typically 0 to 15% below the measured edge of absorption, by our tests."], "caution": "Some of these results are doubtful; see the notes after them.", "values": {"host_band_gap_eV": 5.16, "stable_charges": [1, 0, -1], "transition_levels": [{"charges": "+1/0", "above_valence_band_eV": 1.06, "below_conduction_band_eV": 4.1}, {"charges": "0/-1", "above_valence_band_eV": 1.63, "below_conduction_band_eV": 3.53}]}, "structure": {"cell": {"a": 6.007, "b": 11.207, "c": 5.627}, "sites": [["Cs", "4c", 0, 0.2317, 0.25], ["Na", "4c", 0, 0.9265, 0.25], ["Ti", "4c", 0, 0.5484, 0.25], ["O", "4c", 0, 0.7045, 0.25], ["O", "8e", 0.2885, 0, 0]], "relaxed_in": "r²SCAN", "starting_structure": "a calculated one from the Materials Project"}, "ground_state": {"method": "r²SCAN", "program": "our DFT code", "energy_above_hull_meV_per_atom": 0, "magnetic_order": "none"}, "notes_on_the_results": {"notes": ["VASP then ran HSE06 on three of the defect's structures and on the perfect cell, with the atoms held. Those are the states that were stable in r²SCAN or might become so, and the hybrid hasn't tested any other charge. The valence-band top is the perfect cell's highest level, moved by r²SCAN's step from its k-point to the true top, and the gap of 5.2 eV is HSE06's by our DFT code.", "As the Fermi level rises through the gap, the defect's charge goes from +1 to 0, then −1. (+1/0) lies 1.06 eV above the valence-band top and 4.10 eV below the conduction-band bottom. (0/−1) lies 1.63 eV above the valence-band top and 3.53 eV below the conduction-band bottom.", "Counting from the valence-band top, the study from r²SCAN's energies, in the same gap, has (+1/0) at 0.76 eV; (0/−1) at 1.65 eV.", "At a charge of −1, it has 5 O at 1.76 to 1.96 Å, where Ti had 5 O at 1.75 to 1.97 Å. At a charge of 0, with one unpaired electron and 82% of the atoms' spin on one O, it has 5 O at 1.84 to 1.89 Å, where Ti had 5 O at 1.75 to 1.97 Å. At a charge of +1, it has 5 O at 1.78 to 2.12 Å, where Ti had 5 O at 1.75 to 1.97 Å, and lies 0.4 Å off the site, and 2 O atoms have moved 0.8 Å off their sites, and two O have formed a bond of 1.54 Å.", "At a charge of 0, HSE06 leaves a force of 0.8 eV/Å, net of any in the perfect cell, on an atom, so that state might gain up to some tenths of an eV by relaxing.", "In the study in r²SCAN, the last hole at a charge of +1 is bound hardly more deeply, if at all, than one that traps itself in the perfect crystal, which gains 0.64 eV with its self-interaction avoided. So it may belong or pass to the host, and that charge may not be stable. In such a compound of Ti, HSE06's gap may be too wide as well as too narrow, and the levels' depths err with it."], "on_the_method": {"known_error": "Only two deep acceptors' levels were checked, which were 0.06 and 0.13 eV deeper than measured."}}, "run_times": {"this_property": ["Our DFT code, r²SCAN single point (12 atoms, 48 k-points): 11 s on 4 vCPUs (Intel Xeon).", "Our DFT code, HSE06 single point with band energies, 2 runs (12 atoms, 36 k-points, bands at 1 k-point): 20 s each on 16 vCPUs (AMD EPYC).", "Our DFT code, r²SCAN single point with band energies (12 atoms, 90 k-points, bands at 4 k-points): 15 s on 4 vCPUs (Intel Xeon).", "Our DFT code, r²SCAN DFPT Γ-point phonons, permittivity and Born charges with their ground state (12 atoms, 48 k-points, further k-points of its own for the field's response): 19 s on 16 vCPUs (AMD EPYC).", "pydefect, finite-size charge corrections, 11 runs: 2 to 3 s each on 4 vCPUs (AMD EPYC), summing to 27 s.", "Its runs, timed or not, include those on the perfect crystal, and the semilocal search for the defect's structures."]}}